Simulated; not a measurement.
{"material": "Fm-3m CaF₂(111) on Fm-3m CoSi₂(111)", "what": "A dielectric film's permittivity, and the inverse capacitance of its ideal interface, calculated in r²SCAN+rVV10", "check_against_measurements": "The interface capacitance from this method failed its check against measurements, so it is only an ideal, abrupt interface's and shouldn't be taken for a real device's. On six measured capacitors it did worse than guessing, being about 60 m²/F too low for two of amorphous Al₂O₃, for which sapphire stood in, and from 7 too low to 9 too high for the others. The permittivities were far better than guessing, but also missed the bars that were set beforehand: the static one through a few crystals with soft modes, and the electronic one narrowly.", "cell": {"method": "Both lattices are from r²SCAN+rVV10 in VASP, and the electrode is strained to fit the film. This is the pair's smallest fit, whose faces needn't be those that would grow. The learned potential PET-MAD, with D3's dispersion, relaxed 32 placings and chose the endings and how the two lie. r²SCAN+rVV10 in our DFT code then relaxed the stack to 0.01 eV/Å, within any symmetry that it nearly had, and with the electrode's last 3 Å held where that potential left it. The DFT runs have no spin. It wasn't searched for unstable modes, and nothing tests whether the two would react.", "film": {"bulk_lattice_lengths_A": [5.427, 5.427, 5.427], "atoms": 21, "thickness_between_outer_atoms_A": 20.2, "plane_at_the_interface_before_relaxing": "1 F"}, "electrode": {"bulk_lattice_lengths_A": [5.308, 5.308, 5.308], "atoms": 12, "thickness_between_outer_atoms_A": 10.2, "plane_at_the_interface_before_relaxing": "1 Si", "strain_in_the_plane": "+2.2% and +2.2%"}, "shortest_distance_across": "2.10 Å, from the electrode's Si to the film's F"}, "definitions": "The permittivity is along the film's normal. For a film of thickness t, 1/C per area is t/(ε ε₀) plus this one interface's inverse capacitance, and a capacitor's other interface adds its own. t counts from where the film would begin if all its atoms had the density of its middle, and each Å by which that plane is moved into the film adds 11.29/ε m²/F. A negative value only means that the film acts thinner than t. The added oxide thickness is the same quantity in Å of SiO₂. The electrode's imperfect screening is included. A small part of that, the Fermi level's rise within its bands, was worked out from its levels outside the program. Here t counts from 1.21 Å above the electrode's highest atom. Our DFT code's own output counts t from the input's dielectric_boundary, midway between the two sides, and lacks that small part, so it prints another value.", "with_relaxed_ions": {"method": "r²SCAN+rVV10, on 8×8 k-points with 0.15 eV of Gaussian smearing. A charged sheet over the film draws in 3×10¹² electrons per cm², and the values come from a straight line through the potential's change in the film. The ions relax in its field, at 0 K, with the film free along its normal and in shear but clamped in its plane. Constant forces cancel those that the first relaxation left.", "program": "Our DFT code (PAW, 500 eV)", "known_error": "The permittivity was a median of 4% from measurements at room temperature, on 39 crystals, but four of the five measured above 30 came out 18 to 110% too high. The inverse capacitance failed its check, and in trials on about 40 stacks a thicker film, a tighter relaxation or an electrode's finer k-mesh moved it by up to 0.8 m²/F, but for one that then fell into another structure.", "warnings": ["Some of these results are doubtful; see the notes after them."], "errors_from_the_lines_bend_and_any_leak_alone": {"permittivity": 0.01, "inverse_capacitance_m2_per_F": 0.03}, "static_permittivity": 6.92, "inverse_interface_capacitance_m2_per_F": -5.4, "added_oxide_thickness_A": -1.9, "notes_on_the_results": {"warnings": ["Relaxing the ions changes the inverse capacitance by 6 m²/F. So large a step can come from a soft shift of the whole film, which depends on this cell's own bonding."]}}, "with_frozen_ions": {"method": "r²SCAN+rVV10, on 8×8 k-points with 0.15 eV of Gaussian smearing. A charged sheet over the film draws in 3×10¹² electrons per cm², and the values come from a straight line through the potential's change in the film. The ions are frozen.", "program": "Our DFT code (PAW, 500 eV)", "known_error": "The permittivity was 5% too high on average, against 36 measured crystals. This inverse capacitance wasn't compared with measurements. A k-mesh twice as fine moved it by up to 0.3 m²/F on ten electrodes. VASP repeated it within 0.5 on five of the six stacks that had a value in both codes.", "errors_from_the_lines_bend_and_any_leak_alone": {"permittivity": 0.0005, "inverse_capacitance_m2_per_F": 0.01}, "electronic_permittivity": 2.21, "inverse_interface_capacitance_m2_per_F": 0.3, "added_oxide_thickness_A": 0.1}, "bulk_crystal": {"method": "The dielectric response of the film's bulk crystal in r²SCAN+rVV10, along the film's normal, at 0 K and in a fixed cell", "program": "our DFT code", "known_error": "Against measurements, the electronic value was 5% too high on average (41 crystals). The static one was a median of 5% off (43), but up to 60% too high where a mode is soft, and over three times too high in rutile.", "pressure_at_this_lattice_GPa": -0.5, "static_permittivity": 7.05, "electronic_permittivity": 2.2}, "structure": {"about": "As relaxed above. The first 21 atoms are the film's.", "cell_in_the_plane_A": [[3.837, 0.0], [-1.919, 3.323]], "symbols": "F Ca F F Ca F F Ca F F Ca F F Ca F F Ca F F Ca F Si Co Si Si Co Si Si Co Si Si Co Si", "positions_A": "0.00 2.22 38.51; -1.92 3.33 37.72; 1.92 1.11 36.93; -1.92 3.33 35.39; 1.92 1.11 34.60; 0.00 2.22 33.82; 1.92 1.11 32.25; 0.00 2.22 31.48; 0.00 0.00 30.70; 0.00 2.22 29.13; 0.00 0.00 28.35; 1.92 1.11 27.57; 0.00 0.00 26.01; 1.92 1.11 25.23; 0.00 2.22 24.45; 1.92 1.11 22.89; 0.00 2.22 22.11; 3.84 0.00 21.33; 0.00 2.22 19.77; 0.00 0.00 18.98; 1.92 1.11 18.32; 0.00 2.22 6.00; 0.00 0.00 6.59; 1.92 1.11 7.31; 0.00 0.00 8.88; 1.92 1.11 9.61; 0.00 2.22 10.27; 1.92 1.11 11.92; 0.00 2.22 12.57; 0.00 0.00 13.31; 0.00 2.22 14.89; 0.00 0.00 15.58; 1.92 1.11 16.22"}, "run_times": ["structure search with the learned potential PET-MAD and D3 (33 atoms): 127 s on 16 vCPUs (AMD EPYC).", "r²SCAN+rVV10 relaxation of the stack in our DFT code (33 atoms): 48 s on 16 vCPUs (AMD EPYC).", "r²SCAN+rVV10 gating of the stack with frozen ions in our DFT code (33 atoms): 59 s on 16 vCPUs (AMD EPYC).", "r²SCAN+rVV10 gating of the stack with relaxed ions in our DFT code (33 atoms): 192 s on 16 vCPUs (AMD EPYC).", "r²SCAN+rVV10 dielectric response of the bulk crystal in our DFT code (3 atoms): 15 s on 16 vCPUs (AMD EPYC)."]}